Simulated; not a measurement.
{"formula": "CeCl2F2", "space_group": "Cmmm", "property": "refractive index and optical absorption", "method": {"name": "r²SCAN+rVV10 by independent particles, moved to HSE06's gap, without excitons, local fields, phonons or spin–orbit coupling", "program": "dft", "known_error": "In our tests on 54 crystals with direct gaps over 1.2 eV, it missed the refractive index measured below the gap by 3% on average, while Abbe numbers were about a quarter too high, and absorption near the edge was often only half the measured."}, "notes": ["Local fields would lower the index and the absorption most for light polarised perpendicular to its layers. In our tests on four layered semiconductors, that index less the one within the layers was 0.2 to 0.6 too high, so a large birefringence may be half the real one, and a small one many times too small or of the wrong sign. r²SCAN+rVV10 misplaces the f levels of Ce, so the transitions from or to them are unreliable.", "The onsets share the error of HSE06's gap. In our three tests on gaps that end in an empty f level, HSE06 without spin–orbit coupling lay 0 to 1.1 eV above the measured optical gap.", "The remaining notes are on the crystal's structure and ground state.", "The gap of a halide in r²SCAN+rVV10 is typically 25 to 35% too narrow, by our tests."], "caution": "Some of these results are doubtful; see the notes after them.", "structure": {"cell": {"a": 4.551, "b": 11.426, "c": 3.824}, "sites": [["Ce", "2a", 0, 0, 0], ["Cl", "4i", 0, 0.3621, 0], ["F", "4j", 0, 0.1065, 0.5]], "relaxed_in": "r²SCAN+rVV10", "starting_structure": "a calculated one from the Alexandria database"}, "values": {"refractive_index_at_long_wavelengths": 2.11, "electronic_permittivity": 4.47, "refractive_index_at_589_nm": 2.44, "refractive_index_at_589_nm_by_polarisation": {"along a": 2.9, "along b": 2.32, "along c": 2.02}, "birefringence_at_long_wavelengths": 0.496, "birefringence_at_589_nm": 0.88, "abbe_number": null, "onset_of_direct_absorption_at_1_per_μm_eV": 2.29, "onset_above_band_gap_eV": 0.15, "onset_of_direct_absorption_at_10_per_μm_eV": 2.57, "direct_absorption_at_589_nm_per_μm": 0, "efficiency_of_an_ideal_solar_cell_0.5_μm_thick_by_direct_absorption_percent": 15.3}, "ground_state": {"method": "r²SCAN+rVV10", "program": "dft", "energy_above_hull_meV_per_atom": 76, "magnetic_order": "none"}, "notes_on_the_results": {"notes": ["Every transition is moved up by 1.10 eV, which makes the least direct gap 2.27 eV, as in HSE06. The band gap in HSE06 is 2.13 eV, and without phonons nothing is absorbed between the two.", "The transition across r²SCAN+rVV10's least direct gap, at Γ, is weak: its Kane energy 2|p|²/m is 0.11 eV, as a mean over polarisations (0.34 along a, 0.00 along b and 0.00 along c). No transition at that point up to 3.0 eV higher has a mean Kane energy of 1 eV.", "Some polarisation reaches 1 per μm at 2.27 eV, and at 2.48 eV all of them do, a spread of 0.21 eV. By axis, it is first reached at 2.27 eV along a, 2.42 eV along b and 2.48 eV along c.", "Up to 9 eV, the mean ε₂, smoothed by 0.1 eV, has peaks of 5.5 at 2.8 eV, 2.2 at 4.8 eV, 1.0 at 5.7 eV and 2.2 at 7.3 eV.", "The mean index rises by 0.7410 from 656 to 486 nm, for an Abbe number of 1.9, which doesn't count, since the crystal absorbs at or near those wavelengths.", "Sunlight (AM1.5G) offers 11.8 mA/cm² above the band gap of 2.13 eV, of which a film 500 nm thick on a mirror, with no reflection at its front, absorbs 9.1 by direct transitions. With only the radiative loss of a perfect absorber with that gap, a film's efficiency would be 15.3%.", "Spin–orbit coupling, which is left out, narrows the least direct gap by 0.07 eV, and may move the onsets by as much."]}, "run_times": {"this_property": ["HSE06 single point with band energies (5 atoms, 189 k-points, bands at 8 k-points): 91 s on 16 vCPUs (Intel Xeon).", "r²SCAN+rVV10 single point with independent-particle optics (5 atoms, 160 k-points, 80-point k-mesh for the optics, 52 bands, k·p interpolation between the k-points): 40 s on 4 vCPUs (Intel Xeon).", "r²SCAN+rVV10 single point with independent-particle optics (5 atoms, 160 k-points, 1 k-point for the optics, 20 empty bands): 19 s on 4 vCPUs (Intel Xeon).", "Together these used 28 vCPU-minutes."]}}